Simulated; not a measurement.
{"formula": "Cu2ZnGeTe2S2", "space_group": "C2", "property": "band gap", "method": {"name": "HSE06, without phonons or spin–orbit coupling, but for the values that name the coupling", "program": "dft", "known_error": "In our tests on 80 compounds of Cu or Ag, HSE06 missed the measured gap by 0.35 eV on average, and was usually too narrow."}, "notes": ["The change that spin–orbit coupling makes to the gap is from HSE06 made self-consistent with it.", "The remaining notes are on the crystal's structure and ground state.", "The ground state's two gaps alone don't show whether spin–orbit coupling has inverted the bands."], "structure": {"cell": {"a": 12.555, "b": 5.648, "c": 5.645, "beta": 115.85}, "sites": [["Cu", "4c", 0.2497, 0, 0.3055], ["Zn", "2a", 0, 0.5293, 0], ["Ge", "2b", 0, 0.964, 0.5], ["Te", "4c", 0.1364, 0.2413, 0.8805], ["S", "4c", 0.1242, 0.7493, 0.378]], "relaxed_in": "r²SCAN", "starting_structure": "a calculated one from the Open Quantum Materials Database"}, "values": {"band_gap_eV": 1.02, "gap_type": "direct", "valence_top_at": "Γ", "conduction_bottom_at": "Γ", "least_direct_gap_eV": 1.02, "band_gap_with_spin_orbit_eV": 0.92, "gap_type_with_spin_orbit": "indirect, but nearly direct", "least_direct_gap_with_spin_orbit_eV": 0.93}, "ground_state": {"method": "r²SCAN", "program": "dft", "energy_above_hull_meV_per_atom": 58, "band_gap_eV": 0.38, "band_gap_with_spin_orbit_eV": 0.32, "magnetic_order": "none"}, "run_times": {"this_property": ["HSE06 single point with band energies, 2 runs (8 atoms, bands at 1 k-point): 30 s (75 k-points) and 35 s (60 k-points) on 16 vCPUs (AMD EPYC).", "HSE06+SOC single point with band energies (8 atoms, 60 k-points, bands at 1 k-point): 4.8 min on 16 vCPUs (Intel Xeon).", "Together these used 94 vCPU-minutes."]}}